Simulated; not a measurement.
{"reaction": "[Al(H₂O)₆]³⁺ + H₂P₂O₇²⁻ ⇌ [Al(H₂P₂O₇)(H₂O)₅]⁺ + H₂O", "what": "Binding of H₂P₂O₇²⁻, to give Al(III) with 1 × pyrophosphate, at a net charge of +1", "ligand": {"name": "pyrophosphate", "as_a_neutral_molecule": "H₄P₂O₇", "SMILES_without_its_movable_protons,_and_with_its_donors_numbered": "[O-:1]P([O-:2])(=[O:3])OP([O-:4])([O-:5])=[O:6]"}, "about": "An equilibrium in water at 25 °C and infinite dilution, of the sort that decides what wet etches, cleans and polishes dissolve and keep in solution. A complex here has one central atom, and is given in its lowest form found, with whatever number of bound waters that has. Ions and ligands are crossed to fill series, so many of these species would really precipitate, polymerise or react further, or form too slowly to be seen, and none of that is considered.", "series": ["Binding of H₂P₂O₇²⁻, to give M(III) with 1 × pyrophosphate, at a net charge of +1", "Binding of L, with a charge of −2, to give Al(III) with 1 × L, at a net charge of +1", "Binding of H₂P₂O₇²⁻, to give Al(III) with n × pyrophosphate, at a net charge of +3 − 2n"], "method": {"solvent": "There are two models of the water, both inside a continuum. The fuller one gives each solute 12 explicit outer waters, beyond any that are bound to its centre. The other has no outer waters. The continuum has no hydrogen bonds, and hydrates small or highly charged ions too weakly, so without outer waters a reaction that neutralises charge is often too favourable by many powers of ten.", "structures": "The learned potential OrbMol-v2, with a cheap continuum and corrections from DFT, searched the number of bound waters, the donors, the protons' places, the shape and the conformation. The lowest forms were then relaxed in B3LYP-D4 by PySCF, in C-PCM water with SMD's radii, with def2-SVP on H to F, def2-TZVP on heavier atoms (less the main groups' f functions), and diffuse functions on N, chalcogens and halogens. They were ranked by their free energy in ωB97M-V, the main method, less 8 kJ/mol for each bound water, which is our estimate of its gain from outer waters. The lowest was given outer waters, as were any close second and any likely form with one or two more bound waters, which may last only among outer ones. The lowest of those was then taken, by that method and the potential's vibrations, or by DFT's own where those were in doubt. It's used in every method. The model with no outer waters uses the form from which that cluster was begun, which needn't be its own lowest. Except under its clusters, a species is described below as it is with no outer waters.", "outer_waters": "The learned potential searched about 250 arrangements of the outer waters on that form, and B3LYP-D4 relaxed the whole of the likeliest cluster in which the solute keeps its protons and ligands. Its vibrations are from one-sided differences of DFT's forces, less the potential's estimate of their anharmonic error. A solute X has the chemical potential of X(H₂O)₁₂, less that of (H₂O)₁₂ at a twelfth of the liquid's concentration. One minimum so stands for the liquid's many arrangements. Bound waters may come off as it relaxes, which leaves more than 12 outer ones, and those further ones are subtracted at water's own chemical potential. The solute's conformation isn't searched again among the waters, so it may keep an inner hydrogen bond that they would really open. A free ligand, or an ion with only water's ligands, usually has the mean of two or three independent searches. Any CCSD(T) value with outer waters is ωB97M-V's, plus what CCSD(T) changes in the reaction without them, in which each proton is for this counted as H₃O⁺ less H₂O. There is none if a species has another form among the waters.", "free_energies": "All methods share the terms for nuclear motion: a rigid rotor with B3LYP-D4's unscaled harmonic vibrations, from differences of its forces, with Grimme's free-rotor entropy for modes under about 100 cm⁻¹. Small imaginary wavenumbers, which waters' nearly free turns often give, count as real. The terms include the spin's multiplicity and the symmetry number, which for a complex and its clusters is that of its donors on the nearest ideal polyhedron, halved if it's chiral and its ligand isn't. A linear complex has the whole molecule's, if that is larger. Other forms, conformers and orbital degeneracy aren't counted. Solutes are at 1 mol/L, and water is the pure liquid.", "open_forms": "Where one of the free ligand's lowest forms was closed by a hydrogen bond from an acidic OH, its open conformers were searched too, and the lowest was also given outer waters, unless it lay far higher.", "energies": "Final energies are single points by PySCF, in the def2-TZVPD basis with density fitting, in SMD's continuum of water at 25 °C, with SMD18's radii for Br and I and at least 2 Å for each metal. Elements past Kr have def2's scalar-relativistic core potentials, and there is no other relativity, no spin–orbit coupling and no counterpoise correction. The second continuum is C-PCM, with 1.2 times the van der Waals radii (1.32 Å for H, and at least 2.4 Å for metals) and no surface tensions. The values in a vacuum are on the same structures. There most ions with two or more negative charges don't bind their last electrons, which only the basis holds in. CCSD(T) is a composite estimate of its basis limit in a vacuum, with ωB97M-V's solvation energy added: Hartree–Fock in quadruple zeta, MP2's correlation extrapolated from triple and quadruple zeta (both by PySCF), and Psi4's DLPNO-CCSD(T) less its local MP2 in triple zeta, with its normal cut-offs, but for a tight one on pairs and looser ones on triples. The bases are jun-cc-pV(n+d)Z for H, B to F and Al to Cl, cc-pwCVnZ for the d block, and aug-cc-pwCVnZ less its highest diffuse shell for the heavier p block, with core potentials from Cu on. The d block's outer cores and the heavier p block's d shells are correlated, and other cores are frozen. On 14 small reactions of ours, the local approximation was 0.014 eV (0.6% of their mean size) from canonical CCSD(T) on average, and at most 0.04 eV (3%), and bound every complex a little too weakly.", "water": "With outer waters, a water molecule's chemical potential is the step from (H₂O)₁₂ to (H₂O)₁₃, by the means of about 16 searches of each. Without them, it's that of one molecule in the continuum, at 55.34 mol/L.", "properties": "Charges, spins and Wiberg's bond orders are of ωB97M-V's orbitals in SMD, in intrinsic atomic orbitals that are built on the free atoms' Hartree–Fock orbitals. The frontier levels are that calculation's too, where the lowest empty one is often a diffuse state, and the dipole is about the centre of mass.", "tests": "Of 464 species that were searched again with twice the starts, 13 came out over 14 kJ/mol lower with outer waters, which is 2.5 powers of ten in a constant, and 13 as much higher. The largest fall was 25 kJ/mol. Of 925 searches of outer waters on ions that had several, 1 ended over 25 kJ/mol above their middle one, or the lower of two. Such a stray is left out, but wouldn't be noticed in a complex with a ligand, which nearly always has only one. In 189 reactions with no outer waters, ωB97M-V/def2-QZVPPD was 2.9 kJ/mol from the main method on average (4.2% of their free energies' mean size). In 189 reactions with no outer waters, ωB97M-V by Psi4 was 0.9 kJ/mol from the main method on average (1.3% of their free energies' mean size).", "runs": "The runs below include those on rival forms, whose warnings needn't apply to the forms that are used."}, "results": [{"model": "with 12 outer waters", "equation": "[Al(H₂O)₆]³⁺ + H₂P₂O₇²⁻ ⇌ [Al(H₂P₂O₇)(H₂O)₅]⁺ + H₂O", "known_error": "Against 553 binding constants that were measured, or follow from measured constants, ωB97M-V's values with 12 outer waters were 2.5 powers of ten off on average (50% of their mean size), with a mean error of +1.8. The other methods' average misses were: PBE0-D3(BJ) 3.3, r²SCAN-D4 2.9, CCSD(T) 2.5 (on 131). Between like-charged cases that differ only in the ion or the ligand, the 2741 changes were off by 67% of their measured mean size, and 92% of the 1754 of a power of ten or more had the right sign. Within one oxidation state, the 2708 changes were off by 67% of their measured mean size, and 92% of the 1736 of a power of ten or more had the right sign. The check of ωB97M-V, whose marks were 2 powers of ten, 50% and 85%, was missed. For the 172 with a ligand that we class, like this one, as binding by two donors, the mean error was +2.3, with a standard deviation of 1.8. For the 22 with this case's charges, the mean error was +1.6, with a standard deviation of 1.7. For the 10 with this ion, the mean error was +3.8, with a standard deviation of 4.7. For the 2 with this ligand, the mean error was +4.5.", "scatter": "Independent searches of one solute's outer waters scatter by about 6 kJ/mol, which here is a standard deviation of about 1.3 in the value.", "log₁₀ K of binding": {"ωB97M-V": 3.3, "PBE0-D3(BJ)": 3.8, "r²SCAN-D4": 3.0, "CCSD(T)": 2.9}, "agreement": "The 4 methods agree in sign, and span 0.9, or 27% of ωB97M-V's value. They share the structures and the model of the water, whose errors aren't in that spread."}, {"model": "with no outer waters", "equation": "[Al(H₂O)₆]³⁺ + H₂P₂O₇²⁻ ⇌ [Al(H₂P₂O₇)(H₂O)₅]⁺ + H₂O", "known_error": "Against 553 binding constants that were measured, or follow from measured constants, ωB97M-V's values with no outer waters were 9.3 powers of ten off on average (185% of their mean size), with a mean error of +9.3. The other methods' average misses were: PBE0-D3(BJ) 10.0, r²SCAN-D4 10.1, LC-ωPBE-D3(BJ) 10.4, CCSD(T) 9.1 (on 188). Between like-charged cases that differ only in the ion or the ligand, the 2741 changes were off by 121% of their measured mean size, and 93% of the 1754 of a power of ten or more had the right sign. Within one oxidation state, the 2708 changes were off by 120% of their measured mean size, and 93% of the 1736 of a power of ten or more had the right sign. The check of ωB97M-V, whose marks were 2 powers of ten, 50% and 85%, was missed. For the 172 with a ligand that we class, like this one, as binding by two donors, the mean error was +9.8, with a standard deviation of 4.6. For the 22 with this case's charges, the mean error was +14.4, with a standard deviation of 6.3. For the 10 with this ion, the mean error was +20.4, with a standard deviation of 11.9. For the 2 with this ligand, the mean error was +19.2.", "log₁₀ K of binding": {"ωB97M-V": 17.8, "PBE0-D3(BJ)": 19.1, "r²SCAN-D4": 18.8, "LC-ωPBE-D3(BJ)": 18.5, "CCSD(T)": 17.4}, "agreement": "The 5 methods agree in sign, and span 1.7, or 10% of ωB97M-V's value. They share the structures and the model of the water, whose errors aren't in that spread.", "in_another_continuum": {"ωB97M-V in C-PCM": 28.6}}], "free_energy's_parts_kJ_per_mol": {"ωB97M-V energy in a vacuum": -2428.2, "ωB97M-V SMD solvation": 2294.9, "B3LYP-D4 nuclear motion, with spin and symmetry": 31.6, "total with no outer waters": -101.7, "ωB97M-V change to the model with outer waters": 82.7, "total with 12 outer waters": -19.0}, "species": [{"species": "[Al(H₂O)₆]³⁺", "spin": "singlet", "coordination_number": 6, "shape": "octahedral", "bonds_to_the_centre": [{"donor": "H₂O", "B3LYP-D4_lengths_Å": [1.901, 1.901, 1.902, 1.902, 1.902, 1.903], "ωB97M-V_bond_orders": [0.38, 0.38, 0.38, 0.38, 0.37, 0.38]}], "ωB97M-V_charges_e": {"Al": 1.6, "H₂O, on average": 0.23}, "most_positive_proton": {"on": "O", "ωB97M-V_charge_e": 0.462, "B3LYP-D4_bond_length_Å": 0.973}, "ωB97M-V_levels_eV": {"highest filled": -13.354, "lowest empty": 0.156}, "ωB97M-V_dipole_D": 2.11, "ωB97M-V_SMD_solvation_energy_kJ_per_mol": -1971.8, "CCSD_T1_diagnostic": 0.008, "B3LYP-D4_zero_point_energy_kJ_per_mol": 400.5, "B3LYP-D4_symmetric_stretch_of_the_bonds_to_the_centre_cm⁻¹": 475, "symmetry_number": 24, "searched": {"relaxations by the learned potential": 264, "constitutions ranked by DFT": 7, "forms that DFT began to relax": 2}, "its_clusters_with_outer_waters": [{"hydrogen_bonds_given_to_the_outer_waters": 12, "hydrogen_bonds_taken_from_them": 1, "ωB97M-V_charge_on_them_e": 1.05, "B3LYP-D4_bonds_to_the_centre_Å": {"H₂O": [1.897, 1.899, 1.904, 1.906, 1.91, 1.936]}, "ωB97M-V_chemical_potential_less_that_with_no_outer_waters_kJ_per_mol": -100.9}, {"hydrogen_bonds_given_to_the_outer_waters": 12, "hydrogen_bonds_taken_from_them": 1, "ωB97M-V_charge_on_them_e": 1.06, "B3LYP-D4_bonds_to_the_centre_Å": {"H₂O": [1.897, 1.903, 1.908, 1.912, 1.913, 1.917]}, "ωB97M-V_chemical_potential_less_that_with_no_outer_waters_kJ_per_mol": -102.1}, {"hydrogen_bonds_given_to_the_outer_waters": 12, "hydrogen_bonds_taken_from_them": 1, "ωB97M-V_charge_on_them_e": 1.04, "B3LYP-D4_bonds_to_the_centre_Å": {"H₂O": [1.903, 1.906, 1.907, 1.907, 1.916, 1.925]}, "ωB97M-V_chemical_potential_less_that_with_no_outer_waters_kJ_per_mol": -100.4}]}, {"species": "H₂P₂O₇²⁻", "spin": "singlet", "the_ligands'_movable_protons_are_on": {"phosphoryl O": 2}, "most_positive_proton": {"on": "O", "ωB97M-V_charge_e": 0.428, "B3LYP-D4_bond_length_Å": 0.972}, "ωB97M-V_most_negative_donor's_charge_e": -1.14, "ωB97M-V_levels_eV": {"highest filled": -9.952, "lowest empty": 0.912}, "ωB97M-V_dipole_D": 10.64, "ωB97M-V_SMD_solvation_energy_kJ_per_mol": -898.4, "CCSD_T1_diagnostic": 0.0145, "B3LYP-D4_zero_point_energy_kJ_per_mol": 131.8, "symmetry_number": 2, "searched": {"relaxations by the learned potential": 440, "constitutions ranked by DFT": 2, "forms that DFT began to relax": 4}, "other_forms": [{"form": "H₂P₂O₇²⁻", "spin": "singlet", "the_ligands'_movable_protons_are_on": {"phosphoryl O": 2}, "conformation": "closed by a hydrogen bond from an acidic OH to another of its oxygens", "free_energy_above_it_with_no_outer_waters_kJ_per_mol": {"ωB97M-V": -12.5, "PBE0-D3(BJ)": -14.8, "r²SCAN-D4": -15.2, "LC-ωPBE-D3(BJ)": -12.5}}], "forms_compared_with_outer_waters": {"about": "Each is from its own search, and as DFT left it. Their free energies are by ωB97M-V and the learned potential's vibrations, and are unsure by about 10 kJ/mol. ", "forms": [{"form": "H₂P₂O₇²⁻", "spin": "singlet", "the_ligands'_movable_protons_are_on": {"phosphoryl O": 2}, "free_energy_kJ_per_mol": 0}, {"form": "H₂P₂O₇²⁻", "spin": "singlet", "the_ligands'_movable_protons_are_on": {"phosphoryl O": 2}, "conformation": "closed by a hydrogen bond from an acidic OH to another of its oxygens", "free_energy_kJ_per_mol": 14}]}, "its_clusters_with_outer_waters": [{"hydrogen_bonds_given_to_the_outer_waters": 2, "hydrogen_bonds_taken_from_them": 11, "ωB97M-V_charge_on_them_e": -0.43, "ωB97M-V_chemical_potential_less_that_with_no_outer_waters_kJ_per_mol": -61.5}, {"hydrogen_bonds_given_to_the_outer_waters": 2, "hydrogen_bonds_taken_from_them": 11, "ωB97M-V_charge_on_them_e": -0.42, "ωB97M-V_chemical_potential_less_that_with_no_outer_waters_kJ_per_mol": -47.9}, {"hydrogen_bonds_given_to_the_outer_waters": 2, "hydrogen_bonds_taken_from_them": 12, "ωB97M-V_charge_on_them_e": -0.45, "ωB97M-V_chemical_potential_less_that_with_no_outer_waters_kJ_per_mol": -57.3}]}, {"species": "[Al(H₂P₂O₇)(H₂O)₅]⁺", "spin": "singlet", "coordination_number": 6, "shape": "octahedral", "opposite_each_other": ["H₂O and H₂O", "H₂O and H₂O", "H₂O and phosphoryl O of H₂P₂O₇"], "bonds_to_the_centre": [{"donor": "phosphoryl O of H₂P₂O₇", "B3LYP-D4_lengths_Å": [1.832], "ωB97M-V_bond_orders": [0.46]}, {"donor": "H₂O", "B3LYP-D4_lengths_Å": [1.914, 1.92, 1.92, 1.929, 1.936], "ωB97M-V_bond_orders": [0.37, 0.37, 0.36, 0.36, 0.36]}], "ωB97M-V_charges_e": {"Al": 1.52, "H₂P₂O₇": -1.45, "H₂O, on average": 0.19}, "the_ligands'_movable_protons_are_on": {"phosphoryl O": 2}, "most_positive_proton": {"on": "O", "ωB97M-V_charge_e": 0.458, "B3LYP-D4_bond_length_Å": 0.973}, "ωB97M-V_levels_eV": {"highest filled": -10.797, "lowest empty": 0.374}, "ωB97M-V_dipole_D": 29.79, "ωB97M-V_SMD_solvation_energy_kJ_per_mol": -544.6, "CCSD_T1_diagnostic": 0.012, "B3LYP-D4_zero_point_energy_kJ_per_mol": 478.6, "symmetry_number": 4, "searched": {"relaxations by the learned potential": 264, "constitutions ranked by DFT": 32, "forms that DFT began to relax": 9}, "other_forms": [{"form": "[Al(H₂P₂O₇)(H₂O)₄]⁺", "spin": "singlet", "shape": "octahedral", "donors": {"phosphoryl O of H₂P₂O₇": 2, "H₂O": 4}, "the_ligands'_movable_protons_are_on": {"phosphoryl O": 2}, "free_energy_above_it_with_no_outer_waters_kJ_per_mol": {"ωB97M-V": -20.9, "PBE0-D3(BJ)": -17.3, "r²SCAN-D4": -14.3, "LC-ωPBE-D3(BJ)": -21.7}}], "B3LYP-D4_harmonic_wavenumbers_cm⁻¹": "48 65 80 98 107 137 150 157 170 189 205 206 215 229 240 250 262 285 292 295 300 305 319 333 342 358 367 387 402 414 421 444 459 477 485 505 515 534 552 584 670 689 697 720 730 785 844 868 879 915 942 965 984 1000 1060 1088 1211 1230 1578 1593 1598 1608 1629 3081 3267 3341 3722 3728 3733 3743 3769 3774 3782 3797 3807", "B3LYP-D4_atoms_Å": "Al 0.000 0.000 0.000; O -1.750 0.465 0.280; P -3.057 -0.166 -0.192; O -4.210 0.912 -0.102; O -3.021 -0.742 -1.558; O -3.436 -1.283 0.887; P -3.022 -1.380 2.479; O -1.555 -1.734 2.528; O -3.509 -0.177 3.191; O -3.907 -2.630 2.918; O 0.431 1.856 -0.186; O -0.311 -0.272 -1.892; O 0.359 0.062 1.895; O 1.861 -0.346 -0.323; O -0.373 -1.870 0.222; H -4.363 1.297 0.781; H -3.593 -3.490 2.589; H -0.271 2.499 -0.384; H 1.246 2.155 -0.622; H -1.262 -0.501 -2.062; H -0.077 0.444 -2.508; H -0.309 -0.493 2.386; H 0.383 0.933 2.324; H 2.436 -0.611 0.415; H 2.138 -0.851 -1.107; H -0.813 -2.084 1.100; H 0.324 -2.525 0.054", "forms_compared_with_outer_waters": {"about": "Each is from its own search, and as DFT left it. Their free energies are by ωB97M-V and the learned potential's vibrations, and are unsure by about 10 kJ/mol. ", "forms": [{"form": "[Al(H₂P₂O₇)(H₂O)₅]⁺", "spin": "singlet", "shape": "octahedral", "donors": {"phosphoryl O of H₂P₂O₇": 1, "H₂O": 5}, "the_ligands'_movable_protons_are_on": {"phosphoryl O": 2}, "free_energy_kJ_per_mol": 0}, {"form": "[Al(H₂P₂O₇)(H₂O)₄]⁺", "spin": "singlet", "shape": "octahedral", "donors": {"phosphoryl O of H₂P₂O₇": 2, "H₂O": 4}, "the_ligands'_movable_protons_are_on": {"phosphoryl O": 2}, "free_energy_kJ_per_mol": 3}]}, "its_clusters_with_outer_waters": [{"hydrogen_bonds_given_to_the_outer_waters": 9, "hydrogen_bonds_taken_from_them": 4, "ωB97M-V_charge_on_them_e": 0.63, "B3LYP-D4_bonds_to_the_centre_Å": {"phosphoryl O of H₂P₂O₇": [1.845], "H₂O": [1.897, 1.906, 1.909, 1.922, 1.945]}, "ωB97M-V_chemical_potential_less_that_with_no_outer_waters_kJ_per_mol": -83.0}], "the_first_cluster's_B3LYP-D4_atoms_Å": "Al 0.000 0.000 0.000; O -1.746 0.427 0.414; P -3.142 -0.131 0.221; O -4.161 1.009 0.612; O -3.485 -0.683 -1.115; O -3.343 -1.291 1.315; P -2.779 -1.447 2.845; O -1.304 -1.762 2.743; O -3.174 -0.248 3.642; O -3.584 -2.705 3.332; O 0.416 1.846 -0.134; O -0.488 -0.193 -1.836; O 0.443 0.045 1.893; O 1.818 -0.361 -0.508; O -0.280 -1.866 0.268; H -3.832 1.586 1.357; H -3.259 -3.595 2.956; H -0.317 2.508 0.028; H 0.985 2.159 -0.884; H -1.426 -0.234 -2.083; H 0.085 0.042 -2.636; H -0.163 -0.589 2.373; H 0.294 0.930 2.347; H 2.376 -0.704 0.236; H 1.949 -1.002 -1.265; H -0.743 -2.159 1.082; H -0.290 -2.556 -0.454; O -2.949 2.240 2.698; H -3.017 1.356 3.156; H -3.466 2.862 3.234; O 2.861 -1.382 1.751; H 2.158 -0.869 2.198; H 3.691 -1.162 2.200; O 2.020 2.532 -2.202; H 2.950 2.586 -1.930; H 1.833 3.384 -2.629; O -2.693 -2.839 -2.591; H -2.970 -2.063 -2.045; H -2.782 -2.546 -3.511; O -0.136 2.277 3.178; H -1.106 2.359 3.047; H 0.239 3.068 2.759; O 2.027 -2.069 -2.537; H 1.252 -2.659 -2.371; H 2.805 -2.646 -2.560; O -0.131 -4.245 2.998; H -0.489 -3.329 3.018; H 0.600 -4.206 2.338; O -2.680 -4.964 2.412; H -2.828 -5.047 1.458; H -1.700 -4.837 2.519; O 1.181 0.337 -3.738; H 1.710 -0.458 -3.524; H 1.630 1.089 -3.291; O -1.597 3.509 0.385; H -1.321 4.382 0.703; H -2.072 3.105 1.138; O -0.224 -3.486 -1.789; H -1.126 -3.295 -2.172; H -0.183 -4.444 -1.652; O 1.978 -3.987 1.166; H 1.561 -3.883 0.296; H 2.322 -3.092 1.380"}], "run_times": ["a search by a learned potential (OrbMol-v2, with a cheap continuum), with single points by B3LYP-D4 in C-PCM water in PySCF, 2 runs (3 to 22 atoms): 18 to 154 s each on 8 vCPUs (AMD EPYC).", "relaxation of the likeliest forms by B3LYP-D4 in C-PCM water, in PySCF, 3 runs (11 to 19 atoms): 53 to 181 s each on 8 vCPUs (AMD EPYC).", "a search by a learned potential (OrbMol-v2, with a cheap continuum), with single points and forces by B3LYP-D4 in C-PCM water in PySCF (22 atoms): 209 s on 8 vCPUs (AMD EPYC).", "relaxation of the likeliest forms by B3LYP-D4 in C-PCM water, in PySCF (3 atoms): 17 s on 4 vCPUs (AMD EPYC).", "vibrations by B3LYP-D4 in C-PCM water, in PySCF (3 atoms): 5 s on 4 vCPUs (AMD EPYC).", "def2-TZVPD single points in PySCF, in four functionals in SMD water, and in ωB97M-V also in C-PCM and a vacuum, 6 runs (3 to 19 atoms): 11 to 434 s each on 4 vCPUs (AMD EPYC).", "vibrations by B3LYP-D4 in C-PCM water, in PySCF, 5 runs (11 to 27 atoms): 110 to 1,748 s each on 16 vCPUs (AMD EPYC, Intel Xeon).", "a search of outer waters by a learned potential (OrbMol-v2, with a cheap continuum), 11 runs (47 to 63 atoms): 605 to 1,319 s each on 32 vCPUs (AMD EPYC, Intel Xeon).", "relaxation with outer waters by B3LYP-D4 in C-PCM water, in PySCF, 9 runs (47 to 55 atoms): 502 to 1,426 s each on 16 vCPUs (AMD EPYC).", "vibrations with outer waters by B3LYP-D4 in C-PCM water, in PySCF, 16 runs (47 to 63 atoms): 1,202 to 4,592 s each on 32 vCPUs (AMD EPYC, Intel Xeon).", "def2-TZVPD single points in PySCF, in three functionals in SMD water, 9 runs (47 to 55 atoms): 827 to 2,255 s each on 16 vCPUs (AMD EPYC, Intel Xeon).", "a search by a learned potential (OrbMol-v2, with a cheap continuum), with single points by B3LYP-D4 in C-PCM water in PySCF (11 atoms): 107 s on 16 vCPUs (AMD EPYC).", "a search by a learned potential (OrbMol-v2, with a cheap continuum), with single points and forces by B3LYP-D4 in C-PCM water in PySCF, 2 runs (11 to 27 atoms): 88 to 903 s each on 16 vCPUs (AMD EPYC).", "relaxation of the likeliest forms by B3LYP-D4 in C-PCM water, in PySCF (27 atoms): 2,000 s on 16 vCPUs (AMD EPYC).", "def2-TZVPD single points in PySCF, in four functionals in SMD water, and in ωB97M-V also in C-PCM and a vacuum, 4 runs (24 to 27 atoms): 733 to 1,054 s each on 8 vCPUs (AMD EPYC).", "relaxation with outer waters by B3LYP-D4 in C-PCM water, in PySCF, 2 runs (60 to 63 atoms): 882 to 2,267 s each on 32 vCPUs (Intel Xeon).", "def2-TZVPD single points in PySCF, in three functionals in SMD water, 2 runs (60 to 63 atoms): 1,565 to 1,744 s each on 32 vCPUs (AMD EPYC)."]}